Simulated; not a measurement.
{"formula": "RuCu5Zn6", "space_group": "Immm", "property": "relaxed structure and formation energy", "method": {"name": "r²SCAN", "program": "dft", "known_error": "On alloys and other crystals with few anions or none in our tests, it missed measured formation enthalpies by 0.05 eV per atom and volumes by 1.5% on average. Its competing phases and elements may have used any of our builds. Put on one zero, their energies agreed within 0.13 meV per atom in nine of ten, but about one magnetic run in fifty ended in another state."}, "notes": ["A learned potential took the relaxation's first steps, and DFT finished it. No distortion of lower symmetry was looked for, except any that an order of spins or orbitals brings, so the crystal may be unstable against one.", "The hull is built from a list of measured and predicted phases of these elements, in the same method. Most of those were relaxed by a learned potential and then loosely by DFT, which in a few left the potential's cell as it was.", "In our tests the cohesive energies of 22 transition metals missed by 0.4 eV per atom on average, and a compound carries its elements' errors in proportion.", "The states at the Fermi level are averaged over about 0.1 eV.", "A label such as Cu1 counts that element's sites, in the structure's order.", "The formation energy is relative to hcp Ru, fcc Cu and hcp Zn.", "Our list of phases has no other structure of this formula, so none was compared."], "structure": {"cell": {"a": 4.221, "b": 5.639, "c": 12.754}, "sites": [["Ru", "2a", 0, 0, 0], ["Cu", "2d", 0.5, 0, 0.5], ["Cu", "4i", 0, 0, 0.3328], ["Cu", "4j", 0.5, 0, 0.164], ["Zn", "4h", 0, 0.245, 0.5], ["Zn", "8l", 0, 0.2507, 0.1686]], "relaxed_in": "r²SCAN", "before_relaxation": {"source": "a calculated one from the Alexandria database", "space_group": "Immm", "cell": {"a": 4.285, "b": 5.71, "c": 12.983}, "sites": [["Ru", "2a", 0, 0, 0], ["Cu", "2d", 0.5, 0, 0.5], ["Cu", "4i", 0, 0, 0.3327], ["Cu", "4j", 0.5, 0, 0.1645], ["Zn", "4h", 0, 0.2455, 0.5], ["Zn", "8l", 0, 0.2498, 0.1683]]}}, "values": {"formation_energy_eV_per_atom": -0.087, "energy_above_hull_meV_per_atom": 33, "cohesive_energy_eV_per_atom": 2.97, "band_gap_eV": 0.0, "states_at_fermi_level_per_eV_per_atom": 0.32, "unenhanced_sommerfeld_coefficient_mJ_per_K2_per_mol_of_atoms": 0.76, "density_g_per_cm3": 8.87, "volume_Å3_per_atom": 12.65, "magnetic_order": "none", "dimensions_of_bonding": 3, "is_polar": false, "nearest_neighbours_Å": {"Cu–Zn": 2.52, "Ru–Zn": 2.55}, "neighbours": {"Ru": "8 Zn (4 at 2.55 and 4 at 2.57 Å) and 6 Cu (2 at 2.82 and 4 at 2.97 Å)", "Cu1": "8 Zn (4 at 2.52 and 4 at 2.57 Å) and 2 Ru at 2.82 Å", "Cu2": "8 Zn (2 at 2.53 and 6 at 2.54 Å) and 2 Cu at 2.82 Å", "Cu3": "8 Zn (6 at 2.54 and 2 at 2.56 Å), 2 Cu at 2.82 Å and 2 Ru at 2.97 Å", "Zn1": "6 Cu (2 at 2.52 and 4 at 2.54 Å), 2 Ru at 2.55 Å and 2 Zn at 2.76 and 2.88 Å", "Zn2": "7 Cu at 2.53 to 2.57 Å, 1 Ru at 2.57 Å and 6 Zn at 2.81 to 3.01 Å"}, "lowest_mixture_of_other_formulas": [{"formula": "Cu3Zn", "space_group": "Pm-3m", "share_of_atoms": 0.439, "formation_energy_eV_per_atom": -0.076, "structure_is_by_analogy": true}, {"formula": "RuZn3", "space_group": "I4/mmm", "share_of_atoms": 0.333, "formation_energy_eV_per_atom": -0.175, "structure_is_from": "the Materials Project"}, {"formula": "Cu5Zn8", "space_group": "I-43m", "share_of_atoms": 0.228, "formation_energy_eV_per_atom": -0.126, "structure_is_from": "the Materials Project"}], "energy_above_that_mixture_meV_per_atom": 33}, "notes_on_the_results": {"notes": ["No lower state came from starting with parallel or opposed spins."]}, "run_times": {"relaxation_and_ground_state": ["The learned potential PET-MAD, first guess at the structure, which DFT may not use (12 atoms): 12 s on 4 vCPUs (AMD EPYC).", "r²SCAN single point, 9 runs (12 atoms): from 11 s (192 k-points, light settings) to 27 s (576 k-points) on 4 vCPUs (AMD EPYC), summing to 2.6 min.", "r²SCAN single point, 4 runs (24 atoms, spin-polarised, light settings): from 22 s (120 k-points) to 32 s (144 k-points) on 16 vCPUs (AMD EPYC), summing to 99 s.", "r²SCAN relaxation, 2 runs (12 atoms): 11 s (576 k-points, 5 steps) and 13 s (243 k-points, 6 steps) on 16 vCPUs (AMD EPYC).", "r²SCAN single point with band energies (12 atoms, 320 k-points, bands at 249 k-points): 19 s on 16 vCPUs (AMD EPYC).", "Together these used 49 vCPU-minutes."]}}